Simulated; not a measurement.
{"formula": "Sr3CaMn2O8", "space_group": "P4mm", "property": "effective masses", "method": {"name": "r²SCAN+U without spin–orbit coupling or phonons, as the bare bands' conductivity masses, averaged over each edge's carriers at 300 K", "program": "The DFT code and BoltzTraP2 26.3.1", "known_error": "We have no test on magnets, whose masses depend strongly on the functional and the U."}, "notes": ["A carrier's mass is the harmonic mean over directions.", "The distance to the next band is the least at one k-point, among the states within 0.1 eV of the edge.", "The moments are held in their order, which a real crystal may have lost at 300 K. Another order, even of nearly the same energy, can halve or double a heavy mass.", "Values are capped at 50 mₑ. A heavier mass is only rough, and the interpolation's noise can make it far too light.", "These masses can depend strongly on the U, and with the same U two codes differed by a quarter in one of our tests. Real carriers in such a crystal may hop as small polarons, which are left out.", "The remaining notes are on the crystal's structure and ground state.", "In our tests on oxides, the gap in r²SCAN with a U missed measured ones by 0.5 eV on average, and was about as often too wide as too narrow.", "r²SCAN+U can choose the wrong magnetic order, or give one to a crystal that really has none."], "caution": "Some of these results are doubtful; see the notes after them.", "structure": {"cell": {"a": 3.765, "c": 12.336}, "sites": [["Sr", "1a", 0, 0, 0], ["Sr", "1a", 0, 0, 0.292], ["Sr", "1b", 0.5, 0.5, 0.5061], ["Ca", "1b", 0.5, 0.5, 0.7916], ["Mn", "1a", 0, 0, 0.6535], ["Mn", "1b", 0.5, 0.5, 0.1448], ["O", "1a", 0, 0, 0.4952], ["O", "1a", 0, 0, 0.8066], ["O", "1b", 0.5, 0.5, 0.3029], ["O", "1b", 0.5, 0.5, 0.9855], ["O", "2c", 0.5, 0, 0.1457], ["O", "2c", 0.5, 0, 0.6557]], "relaxed_in": "r²SCAN+U (U = 1.7 eV on Mn)", "starting_structure": "a calculated one from the Materials Project"}, "values": {"electron_mass_mₑ": 0.43, "electron_masses_by_direction_mₑ": {"in the ab plane": 0.29, "along c": "over 50"}, "electron_density_of_states_mass_mₑ": 1.4, "effective_density_of_conduction_states_at_300_K_per_cm3": 4.1e+19, "distance_to_the_next_conduction_band_of_its_spin_eV": 0.01, "hole_mass_mₑ": 2.1, "hole_masses_by_direction_mₑ": {"in the ab plane": 3.3, "along c": 1.2}, "hole_density_of_states_mass_mₑ": 3.8, "effective_density_of_valence_states_at_300_K_per_cm3": 1.9e+20, "distance_to_the_next_valence_band_of_its_spin_eV": 0.0}, "ground_state": {"method": "r²SCAN+U", "program": "dft", "energy_above_hull_meV_per_atom": 14, "magnetic_order": "antiferromagnetic"}, "notes_on_the_results": {"notes": ["Electrons: 0.29 mₑ in the ab plane and over 44000 along c, with a harmonic mean of 0.43. Their density-of-states mass, with all bands and valleys, is 1.40 mₑ. At the edge's own wavevector, the next band of its spin lies 0.01 eV higher. Among the states within 0.1 eV of the edge, that vertical distance is no smaller.", "Two bands of one spin meet at the valence top.", "The gap of these bands, 1.25 eV, is well under HSE06's, 2.39, but HSE06 can overstate the gaps of such compounds, so either may be the nearer.", "The magnetic cell is twice as large as the crystal's primitive cell. That folds the bands, so the next band can be the same one, brought from another wavevector."]}, "run_times": {"this_property": ["r²SCAN+U single point with band energies, 7 runs (28 atoms, 100 k-points, spin-polarised): from 26 s (bands at 1 k-point) to 3.0 min (bands at 320 k-points) on 16 vCPUs (AMD EPYC), summing to 13 min.", "BoltzTraP2, band interpolation and Boltzmann transport (28 atoms, 32 bands, 637 irreducible k-points): 26 s on 4 vCPUs (AMD EPYC).", "Together these used 3.6 vCPU-hours."]}}